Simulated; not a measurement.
{"formula": "HoAu4", "space_group": "I4/m", "property": "plasma frequency and Fermi velocity", "method": {"name": "r²SCAN", "program": "Our DFT code and BoltzTraP2 26.3.1", "known_error": "In our tests on 28 metals, its plasma frequencies missed the measured ones by 13% in the median and were mostly too high, most of all in the magnets Fe and FeSn, at 1.7 and 2.6 times the measured."}, "notes": ["BoltzTraP2 interpolated the bands from 352 irreducible k-points. The sums over the Fermi surface are at 300 K, without spin–orbit coupling. The plasma frequency is Drude's, unscreened. All electrons are taken to have one mean free path λ, which isn't calculated. Correlations that make electrons heavier are left out.", "The remaining notes are on the crystal's structure and ground state.", "Ho is calculated as trivalent, with its 4f electrons held in the core, so their moment and levels are left out. Its PAW file is pslibrary's, regenerated with an added f projector that was set by agreement with VASP.", "The ground state's values with spin–orbit coupling are our DFT code's without it, plus the changes that VASP finds in r²SCAN, since our DFT code can't add it with our PAW files that hold 4f electrons in the core."], "structure": {"cell": {"a": 6.724, "c": 4.175}, "sites": [["Ho", "2a", 0, 0, 0], ["Au", "8h", 0.199, 0.4005, 0]], "relaxed_in": "r²SCAN", "starting_structure": "a measured one from the Crystallography Open Database"}, "values": {"plasma_frequency_eV": 4.92, "rms_fermi_velocity_1e5_m_per_s": 7.63, "resistivity_times_mean_free_path_1e-16_ohm_m2": 17.3, "lowest_plasma_frequency_eV": 4.89, "highest_plasma_frequency_eV": 4.94, "resistivity_times_mean_free_path_along_best_axis_1e-16_ohm_m2": 16.4, "resistivity_times_mean_free_path_along_worst_axis_1e-16_ohm_m2": 17.7}, "ground_state": {"method": "r²SCAN", "program": "our DFT code", "energy_above_hull_meV_per_atom": 0, "magnetic_order_without_4f_moments": "none"}, "notes_on_the_results": {"notes": ["The plasma frequency is 4.94 eV in the ab plane and 4.89 along c, with a root mean square of 4.92. On their own k-mesh, these sums have 0.30 states per eV and atom at the Fermi level.", "The resistivity times λ is 17.7 × 10⁻¹⁶ Ω m² in the ab plane and 16.4 along c, with a harmonic mean of 17.3."]}, "run_times": {"this_property": ["Our DFT code, r²SCAN single point with band energies, 3 runs (5 atoms, 500 k-points): from 13 s (bands at 112 k-points) to 19 s (bands at 320 k-points) on 4 vCPUs (AMD EPYC), summing to 49 s.", "BoltzTraP2, band interpolation and Boltzmann transport, 2 runs (5 atoms, 4 bands): 10 s (352 irreducible k-points) and 14 s (112 irreducible k-points) on 4 vCPUs (AMD EPYC).", "Together these used 4.9 vCPU-minutes."]}}